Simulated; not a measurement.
{"title": "Diffusion of Rh through Mo, by vacancies", "series": ["Guests in Mo, on the host's site", "Rh in elemental metals, on the host's site"], "method": "Plane-wave PAW DFT in our DFT code, in a neutral periodic cell of the ideal crystal, of fixed size, at 0 K, with no zero-point energy or spin–orbit coupling. The learned potential PET-OMat-S 1.0 proposed starting structures, and gives none of the values. r²SCAN relaxed them with quicker settings: a 2×2×2 k-mesh, a smearing of 0.2 eV, coarser grids, larger cores for a host's late metals, and plane waves that fade out around 390 eV. r²SCAN's energies are single points at those structures, on a 5×5×5 mesh (interpolated from a coarser one) with that cutoff at 450 eV and a search for lower electronic and magnetic states, and are extrapolated from a smearing of 0.1 eV to none. PBEsol, RPBE and optB86b-vdW gave single points on the coarse mesh, with spin only where r²SCAN has moments and with those structures stretched to each one's own lattice, and take r²SCAN's correction for the mesh.", "search": "The potential found 3 forms and tried 17 paths between them. r²SCAN then made 4 relaxations, screened the saddles that could matter by single points, and made 3 climbing-image elastic bands, from bent starts. No saddle's vibrations were calculated. The search allows one vacancy, within 5.0 Å of the guest, and at most one host atom on a wrong site, so it leaves out clusters of vacancies. This is diffusion through the perfect lattice, while in a real film grain boundaries are often much faster.", "definitions": "The migration barrier is the highest saddle of the lowest path found on which the guest can travel without end, over the defect's lowest form. The pair has to travel as a whole, so the vacancy must also get round the guest, or leave it and come back. A binding energy is positive where the two attract. The activation energies are the highest saddle over the lone guest on its site, with and without the cost of making the vacancy, and hold at low temperature while few guests are paired. But where a vacancy costs less than the binding energy, most guests on these sites are paired in equilibrium, so the one with equilibrium vacancies counts from the pair, and equals the migration barrier. Clusters aren't allowed for. A guest that prefers another sort of site has to pay that difference too. A removed host atom joins the host. A relaxation volume is by how much the defect would swell a free crystal, and directions are on the conventional cell's three axes.", "known_errors": "Against measurements, the main method's activation energies were 7% off on average (0.23 eV, and at worst 32% too low, for Pt in Pt) for self-diffusion in 9 metals, and 6% off on average (0.22 eV, and at worst 17% too high, for Al in Zr) for 14 solutes in Ni, W, Ti and Zr. Differences between guests in one host were off by 0.28 eV, which is 74% of their mean size, and 10 of the 11 over 0.3 eV had the right sign. That misses our mark for the differences. The barrier wasn't checked apart from the other terms. In tests, a final mesh 1.6 times as dense moved 9 barriers by 0.01 eV on average (0.4% of their size, and 0.03 eV at most), and 21 vacancies' formation energies by 0.03 eV on average (1.4% of their size, and 0.13 eV at most). Cells of twice the size moved 14 barriers by 0.09 eV on average (3.0% of their size, and 0.39 eV at most), and 12 vacancies' formation energies by 0.07 eV on average (2.3% of their size, and 0.29 eV at most). VASP in our DFT code's place moved 7 barriers by 0.01 eV on average (0.3% of their size, and 0.02 eV at most), and 4 vacancies' formation energies by 0.01 eV on average (0.3% of their size, and 0.02 eV at most). The search can miss a lower path or form. Of 53 routes that a test searched again, twice as hard and with other potentials, 4 ended with a saddle or a resting form over 0.1 eV lower, and 2 with one that much higher, by up to 23% of the barrier. Binding energies are less sure in proportion. The denser mesh moved 7 of them by 0.03 eV on average (9% of their size, and 0.06 eV at most), and the larger cells moved 10 by 0.04 eV (10%, and 0.14 eV at most).", "host": {"name": "Mo", "structure": "body-centred cubic", "space_group": "Im-3m (229)", "r²SCAN lattice constants, Å": [3.151, 3.151, 3.151], "r²SCAN bulk modulus, GPa": 273, "supercell": "108 sites, at least 13.37 Å from their images"}, "values": {"migration barrier, eV": {"r²SCAN": 1.33, "PBEsol": 1.17, "RPBE": 1.16, "optB86b-vdW": 1.13}, "vacancy's formation energy, eV": {"r²SCAN": 3.11, "PBEsol": 2.98, "RPBE": 2.79, "optB86b-vdW": 2.9}, "activation energy with equilibrium vacancies, eV": {"r²SCAN": 3.88, "PBEsol": 3.67, "RPBE": 3.46, "optB86b-vdW": 3.56}, "binding energy of the lowest pair, eV": {"r²SCAN": 0.56, "PBEsol": 0.48, "RPBE": 0.5, "optB86b-vdW": 0.47}, "activation energy at a fixed concentration of vacancies, eV": {"r²SCAN": 0.77, "PBEsol": 0.68, "RPBE": 0.67, "optB86b-vdW": 0.66}, "r²SCAN binding energy of a pair 4.46 Å apart, partly with the quicker settings, eV": 0.08, "the path's highest hop that moves the guest": {"in which": "the guest moves 2.69 Å", "its top over the lowest pair, eV": {"r²SCAN": 0.97, "PBEsol": 0.83, "RPBE": 0.78, "optB86b-vdW": 0.78}}, "directions": "That barrier is for travel in all three dimensions.", "agreement": "r²SCAN, PBEsol, RPBE and optB86b-vdW put the migration barrier from 1.13 to 1.33 eV, a spread of 15% of r²SCAN's value."}, "rates": {"about": "Each is log₁₀ of a rate in s⁻¹, as ν exp(−E/kT) with that functional's energy. ν is 3.1 THz, the frequency in a sine-shaped well of the limiting hop's r²SCAN height, length and mass. That leaves out the entropy and the number of equivalent hops, which can add two or more decades, and an error of 0.1 eV is 0.75 decades at 400 °C.", "one pair's passages over the highest saddle": {"100 °C": {"r²SCAN": -5.5, "PBEsol": -3.3, "RPBE": -3.2, "optB86b-vdW": -2.8}, "400 °C": {"r²SCAN": 2.5, "PBEsol": 3.8, "RPBE": 3.8, "optB86b-vdW": 4.0}, "800 °C": {"r²SCAN": 6.2, "PBEsol": 7.0, "RPBE": 7.0, "optB86b-vdW": 7.2}}, "one guest atom's, with equilibrium vacancies": {"100 °C": {"r²SCAN": -40.0, "PBEsol": -37.0, "RPBE": -34.2, "optB86b-vdW": -35.6}, "400 °C": {"r²SCAN": -16.6, "PBEsol": -15.0, "RPBE": -13.4, "optB86b-vdW": -14.2}, "800 °C": {"r²SCAN": -5.8, "PBEsol": -4.7, "RPBE": -3.7, "optB86b-vdW": -4.2}}}, "the lowest form, in r²SCAN": {"form": "The guest is on a site of Mo, 0.02 Å from its centre. Empty site: Mo (2.7 Å from the guest).", "guest's nearest atoms' distances, Å": {"Mo": [2.74, 2.74, 2.74, 2.74, 2.75, 2.75, 2.75, 3.07, 3.08, 3.08, 3.12, 3.12, 3.12]}, "guest's Bader charge, e": -0.93, "guest's Bader volume, Å³": 18.6, "guest's moment, μB": 0.0, "relaxation volume, Å³": -8.1, "atoms around the guest (x y z from it, Å)": "Mo -1.57 -1.58 1.59; Mo 1.59 -1.58 -1.57; Mo 1.59 1.57 1.59; Mo -1.58 1.59 -1.58; Mo -1.59 -1.59 -1.59; Mo 1.59 1.59 -1.59; Mo -1.59 1.59 1.59; Mo 0.01 -3.07 0.01; Mo 3.08 -0.01 0.01; Mo 0.01 -0.01 3.08; Mo -0.01 0.02 -3.12; Mo -0.01 3.12 -0.01; Mo -3.12 0.02 -0.01"}, "the highest saddle, in r²SCAN": {"on a hop in which": "an atom of Mo moves 2.65 Å", "that atom's nearest atoms' distances, Å": {"Mo": [2.62, 2.62, 2.67, 2.67, 2.73, 3.26, 3.35, 3.36, 3.38, 3.38], "Rh": [2.65]}, "guest's nearest atoms' distances, Å": {"Mo": [2.65, 2.68, 2.7, 2.71, 2.73, 2.8, 2.83, 2.83, 3.03, 3.04, 3.04, 3.14, 3.14]}, "guest's Bader charge, e": -1.01, "guest's Bader volume, Å³": 17.6, "guest's moment, μB": 0.0, "relaxation volume, Å³": -8.1, "atoms around the guest (x y z from it, Å)": "Mo 0.68 -0.68 2.46; Mo 1.58 -1.57 -1.49; Mo -1.62 -1.57 -1.49; Mo 1.57 1.62 -1.49; Mo -1.61 1.62 -1.49; Mo -1.56 1.57 1.72; Mo -1.66 -1.56 1.68; Mo 1.57 1.66 1.68; Mo 0.00 -3.02 0.13; Mo 3.03 0.01 0.13; Mo -0.03 0.03 -3.04; Mo -3.14 0.04 0.09; Mo -0.03 3.14 0.09"}, "path": {"about": "Energies here are r²SCAN's with the quicker settings, over form A, which is the lowest with the final ones. These hops can be repeated without end, and each round advances the guest by 0.91 Å along [1 -1 -1] on average.", "forms": {"A": {"energy, eV": 0.0, "form": "The guest is on a site of Mo, 0.02 Å from its centre. Empty site: Mo (2.7 Å from the guest)."}, "B": {"energy, eV": 0.37, "form": "The guest is on a site of Mo, 0.01 Å from its centre. Empty site: Mo (3.1 Å from the guest)."}}, "hops": [{"from": "A", "to": "B", "in which": "an atom of Mo moves 2.65 Å", "top, eV": 1.32}, {"from": "B", "to": "A", "in which": "an atom of Mo moves 2.65 Å", "top, eV": 1.32}, {"from": "A", "to": "A", "in which": "the guest moves 2.69 Å", "top, eV": 0.99}]}, "run_times": ["r²SCAN relaxation of the perfect supercell, in our DFT code (108 atoms): 127 s on 16 vCPUs (AMD EPYC).", "r²SCAN single points at the full cutoff, on the fine mesh with a search for lower electronic states, and on the coarse mesh, in our DFT code, 4 runs (107 to 108 atoms): 882 to 2,490 s each on 16 vCPUs (AMD EPYC, Intel Xeon).", "single points in PBEsol, RPBE, optB86b-vdW, in our DFT code, 4 runs (107 to 108 atoms): 163 to 992 s each on 8 vCPUs (AMD EPYC, Intel Xeon).", "relaxations of a reference crystal or molecule in each functional, in our DFT code, 4 runs (1 atoms): 5 to 12 s each on 8 vCPUs (AMD EPYC).", "a search for forms and paths with the learned potential PET-OMat-S 1.0, which only proposes structures (107 atoms): 123 s on 8 vCPUs (AMD EPYC).", "a stretch of the search for the lowest path, which is many r²SCAN relaxations and elastic bands, in our DFT code (107 atoms): 2,468 s on 16 vCPUs (Intel Xeon).", "r²SCAN single points at the full cutoff, on the fine mesh with a search for lower electronic states, and on the coarse mesh, in our DFT code, 2 runs (107 to 108 atoms): 779 to 1,060 s each on 32 vCPUs (AMD EPYC).", "a search for single sites' forms with the learned potential PET-OMat-S 1.0, which only proposes structures, 2 runs (107 to 108 atoms): 65 to 127 s each on 4 vCPUs (AMD EPYC).", "r²SCAN relaxations of one site, in our DFT code, 2 runs (107 to 108 atoms): 197 to 832 s each on 8 vCPUs (AMD EPYC, Intel Xeon)."]}